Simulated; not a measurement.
{"formula": "Fr2NpF6", "space_group": "P-3m1", "property": "magnetic ground state among collinear orders", "method": {"name": "r²SCAN", "program": "dft", "known_error": "On compounds of Ce, Yb and the actinides in our tests, it told rightly whether a magnet has a net moment or is an antiferromagnet in 29 of 41, and gave moments to 30 of 43 that have no magnetic order."}, "notes": ["The moments are spins alone, and a site's is that within a sphere whose radius is about 0.4 of its atom's shortest bond.", "Nearly all the compounds of Fr from which the hull is built are copies of like elements' compounds, so a missing competing phase is likelier than usual.", "A partly filled 5f shell has several states in r²SCAN, and a calculation can end in one that is up to 0.1 eV per atom above the lowest, with another gap and another ranking of the magnetic orders.", "The moments on neptunium are the spins alone, without the orbital moment, which opposes the spin and is usually as large or larger. The real moments on neptunium, and their order, may be quite different, or they may vanish.", "r²SCAN puts the filled 5f levels of neptunium too high and the empty ones too low, so the real gap may be much wider than r²SCAN's, as it was by 1.5 to 2 eV in our tests of three dioxides. Spin–orbit coupling, which is left out, splits the 5f bands of neptunium, and may change the band gap markedly."], "caution": "Some of these results are doubtful; see the notes after them.", "values": {"magnetic_order": "antiferromagnetic", "kind_of_order_is_decided_in_this_method": false, "net_moment_μB_per_formula_unit": 0.0, "site_moments_μB": {"Np": [2.57, -2.57]}, "list_of_orders": [{"order": "the ground state's order (spins opposed in none of the Np–Np pairs at 5.11 Å and 2/3 at 6.69 Å)", "energy_meV_per_magnetic_atom": -733}, {"order": "spins opposed in all of the Np–Np pairs at 5.11 Å and 2/3 at 6.69 Å", "energy_meV_per_magnetic_atom": -533}, {"order": "parallel spins", "energy_meV_per_magnetic_atom": 0}, {"order": "spins opposed in all of the Np–Np pairs at 5.11 Å and none at 6.69 Å", "energy_meV_per_magnetic_atom": 0.1}]}, "structure": {"cell": {"a": 6.721, "c": 5.055}, "sites": [["Fr", "2d", "1/3", "2/3", 0.2996], ["Np", "1a", 0, 0, 0], ["F", "6i", 0.1573, 0.8427, 0.7691]], "relaxed_in": "r²SCAN", "starting_structure": "a guess, made by putting other elements into another crystal's structure, with its cell estimated from like compounds, by learned potentials and a fit to DFT's volumes"}, "ground_state": {"method": "r²SCAN", "program": "dft", "energy_above_hull_meV_per_atom": 0}, "notes_on_the_results": {"notes": ["By their coarse meshes of k-points, the list's energies can be several meV off.", "The magnetic order is undecided, since the states that were compared may fill their orbitals differently. The values are for the one that ends lowest. Spins are parallel out to 5.06 Å, and opposed in 2/3 of the Np–Np pairs at 6.72 Å and in 2/3 at 8.41 Å. The spins form alternating (100) layers, 5.8 Å apart.", "This is the lowest state found from seven collinear starts. The list's distances and energies, per Np, are from rougher runs with fewer k-points, on the structure relaxed from parallel spins. With the two compared states relaxed and with the full k-points, this state lies 197 meV per Np below parallel spins. The list leaves out the state without moments, which lies at +1856. In the list, the states at 0 and +0.1 are metals.", "The starting structure's symmetry leaves electrons in a partly filled degenerate level, which this order's lower symmetry splits. Parallel spins weren't found with it split alike, so the difference between the two isn't a coupling of spins alone.", "Spin–orbit coupling, which the search of orders leaves out, splits an f shell's levels by itself, so the real crystal may gain nothing by distorting.", "The list's differences are far larger than the final runs', so its states probably have other fillings of the orbitals, and those differences aren't couplings of the spins.", "Its bands and formation energy have no values with spin–orbit coupling, since the further runs for that didn't find the crystal's gap again, even without the coupling.", "The sizes of their spin moments in μB with the coupling, and in brackets without it, are: Np 2.44 (2.57)."]}}